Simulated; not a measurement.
{"formula": "Ba5Cd2Sb4O2", "space_group": "C2/m", "property": "band gap", "method": {"name": "HSE06, without phonons or spin–orbit coupling, but for the values that name the coupling", "program": "dft"}, "notes": ["The change that spin–orbit coupling makes to the gap is from HSE06 made self-consistent with it.", "Coordinates of k are in the reciprocal axes of the conventional cell."], "values": {"band_gap_eV": 0.4, "gap_type": "indirect", "valence_top_at": "zone-boundary point k = (1, 0, −0.5)", "conduction_bottom_at": "zone-boundary point k = (1, 0, 0)", "least_direct_gap_eV": 0.47, "least_direct_gap_at": "zone-boundary point k = (1, 0, −0.5)", "band_gap_with_spin_orbit_eV": 0.36, "least_direct_gap_with_spin_orbit_eV": 0.43}, "structure": {"cell": {"a": 17.197, "b": 4.945, "c": 12.218, "beta": 132.47}, "sites": [["Ba", "2a", 0, 0, 0], ["Ba", "4i", 0.0268, 0, 0.7043], ["Ba", "4i", 0.3021, 0, 0.6507], ["Cd", "4i", 0.2612, 0, 0.1239], ["Sb", "4i", 0.3649, 0, 0.0097], ["Sb", "4i", 0.3926, 0, 0.4348], ["O", "4i", 0.126, 0, 0.3062]], "relaxed_in": "r²SCAN+rVV10", "starting_structure": "a measured one from the Crystallography Open Database"}, "ground_state": {"method": "r²SCAN+rVV10", "program": "dft", "energy_above_hull_meV_per_atom": 0, "band_gap_eV": 0.14, "band_gap_with_spin_orbit_eV": 0.12, "magnetic_order": "none"}, "notes_on_the_results": {"notes": ["The coupling changes the ground state's gap, and its direct gaps on average, by so little that the bands are taken not to be inverted by it."], "on_the_method": {"known_error": "In our tests on 27 semiconductors to which it gave under 1 eV, HSE06 missed the measured gap by 0.2 eV on average."}}, "run_times": {"this_property": ["HSE06 single point with band energies, 2 runs (13 atoms, 60 k-points): 31 s (bands at 2 k-points) and 32 s (bands at 5 k-points) on 32 vCPUs (AMD EPYC).", "HSE06 single point with band energies, 4 runs (13 atoms): from 28 s (16 k-points, bands at 5 k-points) to 35 s (24 k-points, bands at 2 k-points) on 16 vCPUs (AMD EPYC), summing to 2.1 min.", "HSE06+SOC single point with band energies, 4 runs (13 atoms, 24 k-points): from 4.0 min (bands at 1 k-point) to 6.4 min (bands at 10 k-points) on 16 vCPUs (AMD EPYC), summing to 21 min.", "Together these used 6.8 vCPU-hours."]}}